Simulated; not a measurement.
{"material": "amorphous B₆₆Al₂₄Ba₁₀ oxide", "family": "silicate glasses and oxynitrides", "design": {"base": "B", "second": "Ba", "second_percent": 10, "third": "Al", "third_percent": 24, "fourth": null, "fourth_percent": 0, "nitrogen": 0}, "nominal_atomic_percent": {"Al": 9.8, "B": 26.94, "Ba": 4.08, "O": 59.18}, "method": "One cell of this glass, which learned potentials quenched from the melt and DFT then relaxed. One cell's values scatter about the glass's. Springs kept the hot anions from pairing. So fast a quench leaves more disorder than a real glass has, and the composition may really crystallise or unmix. VASP then calculated the cells in r²SCAN+rVV10 at one k-point, without spin. A cell counts as relaxed if no force is over 0.15 eV/Å. A learned potential proposes how the ions follow a strain or a field, and directions in which it slides are pinned. That can leave one cell's modulus a fifth too high. The moduli are Voigt's averages, an upper bound. Neighbours are counted within 1.32 times the cation's usual distance to its three nearest anions, and their means are over the cations. The mean bond length averages each kind of bond's median. The formation energy is from the elements' crystals and molecules, whose runs had their own cutoff and k-meshes, with no correction. The electrons' responses are plain r²SCAN's. The spectrum is of independent electrons on a finer mesh, with the empty bands raised by HSE06's shift. Tauc's line is fitted where α is 30,000 to 200,000 per cm, and no gap is given where it ends well below the cells' lowest transitions. The index is at 633 nm, from ε∞ in a finite field, with that spectrum's dispersion.", "check_against_measurements": {"summary": "Against measurements on dense films and bulk glasses of oxides and oxynitrides, this method's mean error, and its root-mean-square error in a change, were: density 1% low and 5% (45 cases); Young's modulus 18% low and 21% (29 cases); index 1% high and 3% (34 cases); dielectric constant κ 3% low and 37% (76 cases); Tauc gap 13% low and 23% (31 cases, and 1 with no value). Over amorphous materials of all sorts, they were 1% high and 2% for 50 bond lengths, and 1% high and 13% for 53 coordination numbers. No formation energy or thermal conductivity was compared.", "properties": {"density": {"bar": "met", "least_change_taken_as_resolved": "12%"}, "Young's modulus": {"bar": "missed, with an error in a change of 21% (23% among films), against a bar of 11% and 64% for predicting no change", "least_change_taken_as_resolved": "26%"}, "refractive index": {"bar": "missed, with an error in a change of 4.1% among films, against a bar of 3.5% and 19% for predicting no change", "least_change_taken_as_resolved": "7%"}, "dielectric constant κ": {"bar": "missed, with an error in a change of 37% (45% among films), against a bar of 15% and 90% for predicting no change", "least_change_taken_as_resolved": "57%"}, "Tauc gap": {"bar": "missed, with an error in a change of 23%, against a bar of 9% and 39% for predicting no change", "least_change_taken_as_resolved": "26%"}, "mean bond length": {"bar": "missed, with an error in a change of 2.7% among films, against a bar of 2% and 22% for predicting no change", "least_change_taken_as_resolved": "4%"}, "mean coordination number": {"bar": "missed, with an error in a change of 13% (15% among films), against a bar of 10% and 69% for predicting no change", "least_change_taken_as_resolved": "17%"}}}, "atoms_in_the_cell": {"Al": 10, "B": 26, "Ba": 4, "O": 58}, "density_g_per_cm3": 2.72, "mean_coordination": 4.025, "mean_bond_length_angstrom": 1.867, "formation_energy_ev_per_atom": -2.788, "failures": ["It gave no elastic constants. They came out unstable, which this method's noise can cause."], "structure_from_the_learned_potential": {"cubic_cell_side_angstrom": 10.859, "positions_angstrom": {"Al": [[6.157, 2.851, 1.027], [6.465, 10.503, 1.832], [5.397, 6.141, 4.885], [6.413, 0.103, 5.094], [0.349, 6.938, 3.857], [4.507, 5.344, 1.865], [8.072, 8.427, 7.981], [9.766, 0.195, 2.103], [4.508, 8.896, 0.608], [8.678, 7.099, 2.754]], "B": [[7.037, 8.556, 10.474], [3.239, 0.943, 8.055], [2.847, 1.819, 10.361], [1.485, 8.898, 7.924], [5.503, 4.338, 6.898], [2.936, 4.112, 0.092], [4.832, 2.557, 5.282], [4.184, 0.726, 1.44], [7.517, 4.626, 5.348], [2.048, 7.869, 5.787], [5.906, 6.585, 0.491], [3.029, 6.792, 3.818], [9.709, 5.256, 4.592], [10.565, 8.533, 1.338], [3.31, 9.818, 9.134], [10.527, 7.302, 8.173], [8.878, 2.236, 0.564], [9.931, 6.377, 0.411], [6.066, 8.604, 6.266], [9.001, 10.527, 6.098], [0.056, 5.179, 9.167], [0.256, 0.114, 4.815], [1.958, 1.299, 5.818], [4.226, 2.671, 3.035], [6.45, 8.552, 3.768], [4.879, 3.979, 9.462]], "Ba": [[2.283, 4.291, 7.121], [10.119, 0.004, 9.442], [1.006, 2.815, 3.01], [8.078, 4.192, 9.044]], "O": [[6.819, 5.268, 4.38], [0.799, 7.753, 5.334], [4.234, 6.118, 3.478], [4.85, 3.061, 6.546], [1.372, 2.473, 5.61], [5.647, 1.149, 1.338], [7.13, 7.842, 2.86], [0.116, 4.004, 8.61], [10.281, 8.045, 2.637], [7.871, 2.934, 1.191], [0.576, 6.326, 8.521], [8.146, 10.637, 1.911], [6.258, 9.334, 0.446], [6.78, 7.189, 10.486], [8.885, 4.36, 5.176], [6.008, 5.303, 0.88], [7.952, 9.044, 9.64], [9.304, 6.565, 4.305], [3.759, 8.872, 9.946], [4.787, 5.421, 6.299], [2.976, 1.089, 6.748], [3.143, 7.355, 5.08], [4.775, 7.194, 1.054], [5.957, 7.899, 4.934], [5.501, 4.461, 8.364], [3.607, 1.582, 2.514], [3.587, 4.439, 9.752], [2.658, 1.815, 8.98], [5.516, 3.118, 10.281], [5.744, 9.882, 6.27], [4.295, 10.173, 1.771], [1.946, 6.813, 3.062], [8.128, 0.179, 5.22], [4.037, 10.788, 8.524], [10.205, 5.375, 10.371], [6.626, 7.849, 7.208], [8.65, 9.892, 7.254], [1.621, 0.185, 5.063], [10.367, 10.678, 5.921], [10.65, 0.388, 3.583], [10.665, 9.844, 1.097], [2.297, 2.896, 0.192], [9.984, 1.763, 1.306], [5.651, 1.598, 4.811], [8.831, 2.015, 10.09], [9.205, 7.072, 8.065], [10.597, 7.596, 0.318], [0.156, 5.097, 4.224], [3.935, 3.095, 4.33], [2.364, 8.385, 7.021], [2.968, 4.904, 1.169], [0.16, 8.577, 7.998], [3.47, 0.846, 0.169], [1.914, 9.82, 8.835], [6.965, 4.253, 6.536], [8.986, 6.141, 1.346], [6.207, 9.887, 3.6], [5.017, 3.54, 2.288]]}}, "structure_relaxed_by_dft": {"cubic_cell_side_angstrom": 10.738, "positions_angstrom": {"Al": [[5.965, 2.729, 1.037], [6.469, 10.397, 1.819], [5.387, 6.021, 4.822], [6.314, 0.066, 4.998], [0.383, 6.987, 3.805], [4.385, 5.278, 1.828], [8.009, 8.377, 7.975], [9.759, 0.124, 1.962], [4.307, 8.81, 0.638], [8.62, 7.006, 2.653]], "B": [[6.883, 8.54, 10.381], [3.274, 1.011, 7.898], [2.749, 1.821, 10.218], [1.498, 8.793, 7.932], [5.479, 4.337, 6.916], [2.744, 4.088, 0.11], [4.829, 2.548, 5.275], [3.952, 0.653, 1.498], [7.521, 4.6, 5.424], [2.052, 7.857, 5.751], [5.764, 6.533, 0.456], [3.03, 6.797, 3.772], [9.7, 5.276, 4.645], [10.545, 8.406, 1.194], [3.346, 9.779, 8.987], [10.423, 7.138, 8.198], [8.678, 2.191, 0.511], [10.007, 6.17, 0.406], [6.009, 8.484, 6.21], [8.935, 10.365, 5.971], [0.157, 4.901, 9.045], [0.345, 0.046, 4.683], [1.989, 1.229, 5.627], [4.101, 2.651, 3.069], [6.381, 8.401, 3.676], [4.687, 3.962, 9.414]], "Ba": [[2.235, 4.205, 6.844], [10.168, 0.377, 9.097], [0.881, 2.901, 2.822], [7.846, 4.438, 9.229]], "O": [[6.802, 5.104, 4.384], [0.803, 7.832, 5.27], [4.209, 6.057, 3.445], [4.912, 3.025, 6.548], [1.317, 2.347, 5.339], [5.466, 1.05, 1.421], [7.044, 7.684, 2.756], [0.236, 3.72, 8.504], [10.185, 7.995, 2.515], [7.677, 2.826, 1.226], [0.554, 6.08, 8.35], [8.135, 10.43, 1.871], [6.07, 9.26, 0.505], [6.656, 7.158, 10.365], [8.908, 4.39, 5.288], [5.889, 5.24, 0.815], [7.802, 9.069, 9.584], [9.24, 6.537, 4.226], [3.785, 8.792, 9.757], [4.749, 5.377, 6.255], [3.005, 1.189, 6.592], [3.141, 7.33, 5.042], [4.613, 7.097, 1.022], [5.96, 7.76, 4.87], [5.369, 4.485, 8.371], [3.425, 1.589, 2.557], [3.407, 4.465, 9.679], [2.66, 1.863, 8.825], [5.246, 3.032, 10.22], [5.624, 9.745, 6.172], [3.902, 10.004, 1.81], [1.966, 6.871, 2.987], [8.033, 0.048, 5.073], [4.08, 0.009, 8.374], [10.321, 5.106, 10.329], [6.589, 7.765, 7.167], [8.62, 9.781, 7.169], [1.704, 0.034, 4.995], [10.293, 10.567, 5.79], [10.656, 0.323, 3.432], [10.626, 9.703, 0.884], [2.112, 2.863, 0.16], [9.84, 1.708, 1.17], [5.616, 1.591, 4.742], [8.574, 2.078, 9.908], [9.081, 6.973, 8.161], [10.67, 7.381, 0.269], [0.285, 5.154, 4.31], [3.888, 3.1, 4.374], [2.365, 8.264, 7.023], [2.799, 4.816, 1.238], [0.203, 8.415, 8.115], [3.323, 0.839, 0.173], [1.936, 9.822, 8.723], [6.966, 4.322, 6.641], [8.996, 5.98, 1.3], [6.09, 9.733, 3.498], [4.892, 3.5, 2.288]]}}, "run_times": ["melt and quench on the learned potential PET-MAD-S 1.6 (with VASP's single points, to correct its pressure), 6 runs (98 to 103 atoms): 6,654 to 9,600 s each on 4 vCPUs (AMD EPYC).", "r²SCAN+rVV10 relaxation in VASP, 6 runs (98 to 103 atoms): 292 to 955 s each on 16 vCPUs (AMD EPYC, Intel Xeon).", "r²SCAN response to a field in VASP, 4 runs (98 to 103 atoms): 756 to 1,403 s each on 16 vCPUs (AMD EPYC, Intel Xeon).", "r²SCAN+rVV10 force constants in VASP, 4 runs (98 to 103 atoms): 419 to 661 s each on 16 vCPUs (AMD EPYC, Intel Xeon).", "r²SCAN+rVV10 elastic constants in VASP, 4 runs (98 to 103 atoms): 657 to 925 s each on 16 vCPUs (AMD EPYC, Intel Xeon).", "HSE06 levels in VASP, 4 runs (98 to 103 atoms): 103 to 179 s each on 16 vCPUs (AMD EPYC, Intel Xeon).", "r²SCAN optical spectrum in VASP, 4 runs (98 to 103 atoms): 346 to 581 s each on 16 vCPUs (AMD EPYC, Intel Xeon).", "r²SCAN+rVV10 elastic constants in VASP, with no result, 2 runs: 864 to 2,268 s each on 16 vCPUs (AMD EPYC)."]}